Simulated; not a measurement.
{"formula": "Sr2Au7Ga", "space_group": "P-4m2", "property": "orbital make-up of the electronic states", "method": {"name": "r²SCAN, with Löwdin's projections of the states", "program": "our DFT code", "known_error": "In our tests on 61 crystals, our DFT code and VASP agreed within 0.05 eV on a centre and 1 point on a share nine times in ten, but another choice of orbitals often changes a share by 10 to 60% of itself, and typically moves a centre by 0.1 eV, or by 0.3 for an early metal's d and 0.7 for a metal's p."}, "notes": ["Our DFT code projects the states on free atoms' orbitals, made orthogonal by Löwdin's method, and our own script averages over energy, so counts and shares are approximate.", "A shell's centre is the mean energy of the middle 80% of its filled states, over all its element's atoms, and its marks are the means around their 10% and 90% points. Its count includes its share of the bonds, so a formally empty shell has one too.", "Energies are from the Fermi level, and states are counted down to −12 eV, or −17 for Ga 4s and Ga 4p. A shell may have gaps between its marks, so its centre is a mean and needn't be a level. Weight in a distant band can pull a mark far out, and the centre too.", "Densities of states are of both spins, and are converged to about 5%, except beside narrow peaks and in dips. Those at the Fermi level are averaged over about 0.1 eV, so beside a steep edge they take in its tail.", "The empty d shell of Sr is projected on for the shares, and not for the counts.", "The d shell of Sr is wide enough to take in part of the neighbours' states, so its weight at the Fermi level can be too high.", "These states are calculated without spin–orbit coupling, which would split Au 5d."], "caution": "Some of these results are doubtful; see the notes after them.", "structure": {"cell": {"a": 4.226, "c": 12.554}, "sites": [["Sr", "2g", 0, 0.5, 0.2464], ["Au", "1a", 0, 0, 0], ["Au", "1b", 0.5, 0.5, 0], ["Au", "1c", 0.5, 0.5, 0.5], ["Au", "2g", 0, 0.5, 0.639], ["Au", "2g", 0, 0.5, 0.8526], ["Ga", "1d", 0, 0, 0.5]], "relaxed_in": "r²SCAN", "starting_structure": "a calculated one from the Alexandria database"}, "values": {"filled_shells": {"Au 5d": {"electrons_per_atom": 9.8, "centre_eV": -4.42, "lower_mark_eV": -5.9, "upper_mark_eV": -2.7}, "Ga 4s": {"electrons_per_atom": 1.6, "centre_eV": -5.87, "lower_mark_eV": -8.6, "upper_mark_eV": -1.3}, "Ga 4p": {"electrons_per_atom": 2.4, "centre_eV": -3.29, "lower_mark_eV": -6.4, "upper_mark_eV": -0.3}}, "states_at_the_fermi_level_per_eV_per_atom": 0.38, "mean_states_per_eV_per_atom_in_ranges_from_the_fermi_level": {"−1.5 to 0 eV": 0.29, "−0.3 to 0 eV": 0.43, "0 to 0.3 eV": 0.33, "0 to 1.5 eV": 0.39}, "shares_at_the_fermi_level_percent": {"Sr 4d": 19, "Au 5d": 19, "Ga 4p": 18, "Ga 4s": 3, "the rest": 42}, "states_at_the_fermi_level_per_eV_per_atom_of_its_element": {"Sr 4d": 0.36, "Au 5d": 0.1, "Ga 4s": 0.1, "Ga 4p": 0.68}}, "ground_state": {"method": "r²SCAN", "program": "our DFT code", "energy_above_hull_meV_per_atom": 73, "magnetic_order": "none"}, "notes_on_the_results": {"notes": ["Within 1.5 eV of the Fermi level the density of states, per eV and atom and averaged over about 0.1 eV, is highest (0.45) at −0.20 eV. Within 1.5 eV of the Fermi level it is lowest (0.16) at −0.90 eV.", "The rest of the states lies in shells that aren't named, such as most elements' outer s, or in no orbital, as between the atoms. At the Fermi level it is so large that the named shells are a poor description. Most metals' empty p shells aren't projected on, so their neighbours' counts and shares take in part of that weight."]}, "run_times": {"this_property": ["Our DFT code, r²SCAN single point with density of states, 2 runs (10 atoms, 243 k-points, 1,536-point k-mesh for the density of states): 62 to 76 s each on 16 vCPUs (Intel Xeon).", "Of these, the runs added for the analysis of the shells (methods run: r²SCAN) used 17 vCPU-minutes.", "Of these, the runs added for the analysis of the Fermi level (methods run: r²SCAN) used 20 vCPU-minutes.", "A calculation may also rest on runs that weren't added for it."]}}